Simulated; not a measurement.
{"formula": "CdPd2F6", "space_group": "P-1", "property": "magnetic ground state among collinear orders", "method": {"name": "r²SCAN", "program": "dft", "known_error": "On insulators without a U in our tests, it told rightly whether a magnet has a net moment or is an antiferromagnet in 124 of 135, missed measured ordered moments by 0.4 μB on average, and gave an order to 9 of 22 that really have none. Its competing phases and elements may have used any of our builds. Put on one zero, their energies agreed within 0.13 meV per atom in nine of ten, but about one magnetic run in fifty ended in another state."}, "caution": "Some of these results are doubtful; see the notes after them.", "values": {"magnetic_order": "none", "kind_of_order_is_decided_in_this_method": true, "net_moment_μB_per_formula_unit": 0.0}, "structure": {"cell": {"a": 6.18, "b": 7.231, "c": 7.073, "alpha": 105.73, "beta": 112.23, "gamma": 89.91}, "sites": [["Cd", "2i", 0.2179, 0.3479, 0.4284], ["Pd", "2i", 0.2512, 0.999, 0.0043], ["Pd", "2i", 0.2538, 0.5029, 0.0042], ["F", "2i", 0.0812, 0.8729, 0.6982], ["F", "2i", 0.0839, 0.4643, 0.6912], ["F", "2i", 0.1064, 0.2486, 0.986], ["F", "2i", 0.4131, 0.1255, 0.3098], ["F", "2i", 0.4151, 0.5396, 0.3155], ["F", "2i", 0.4046, 0.7588, 0.0397]], "relaxed_in": "r²SCAN", "starting_structure": "a calculated one from the Alexandria database"}, "ground_state": {"method": "r²SCAN", "program": "dft", "energy_above_hull_meV_per_atom": 98}, "notes_on_the_results": {"notes": ["No moments survive from a start with parallel spins.", "In r²SCAN, a gap as narrow as this crystal's is often half the real one, or less."]}}